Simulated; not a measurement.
{"formula": "Ba6Rh2PBr3", "space_group": "C2/m", "property": "spin–orbit splittings at the band edges", "method": {"name": "r²SCAN with spin–orbit coupling", "program": "dft", "known_error": "In our tests on 11 semiconductors with no atom heavier than tellurium, r²SCAN's split-off energies were typically 5% under the measured ones (in Carrier and Wei, arXiv:cond-mat/0403409), while its gaps are usually too narrow, and its spin splittings have had only one test against measurement (Sakano et al., arXiv:1205.3005)."}, "notes": ["The bands, and so the gap, were made self-consistent with spin–orbit coupling, with no atom moved.", "The crystal has an inversion, which with time reversal keeps every level twofold, so no band's spins are split.", "Coordinates of k are in the reciprocal axes of the conventional cell.", "The remaining notes are on the crystal's structure and ground state.", "In our tests on compounds of Rh, Ir, Pd, Pt or Au with oxygen or a halogen, the gap in r²SCAN+rVV10 was typically 30 to 50% narrower than HSE06's, which may itself be too wide."], "structure": {"cell": {"a": 7.876, "b": 13.642, "c": 8.264, "beta": 108.54}, "sites": [["Ba", "4i", 0.2705, 0, 0.7909], ["Ba", "8j", 0.2398, 0.1701, 0.2092], ["Rh", "4g", 0, 0.3331, 0], ["P", "2a", 0, 0, 0], ["Br", "2d", 0, 0.5, 0.5], ["Br", "4h", 0, 0.1651, 0.5]], "relaxed_in": "r²SCAN+rVV10", "starting_structure": "a calculated one from the Alexandria database"}, "values": {"r²SCAN_gap_without_the_coupling_eV": 1.15, "r²SCAN_gap_with_the_coupling_eV": 1.15, "valence_top_at": "near k = (0.08, 0, −0.29)", "conduction_bottom_at": "zone-boundary point k = (0, 0, 0.5)", "valence_spin_splitting_meV": 0, "valence_spin_splitting_coefficient_α_eV_Å": 0, "conduction_spin_splitting_meV": 0, "conduction_spin_splitting_coefficient_α_eV_Å": 0}, "ground_state": {"method": "r²SCAN+rVV10", "program": "dft", "energy_above_hull_meV_per_atom": 0, "magnetic_order": "none"}, "notes_on_the_results": {"notes": ["Without the coupling, neither edge is a threefold level that lies clear of the other bands, so no split-off energy is given."]}, "run_times": {"this_property": ["r²SCAN single point, 2 runs (12 atoms): 11 s (3×3×3 k-mesh) and 27 s (100 k-points) on 4 vCPUs (Intel Xeon).", "r²SCAN single point with band energies (12 atoms, 3×3×3 k-mesh, bands at 80 k-points): 7 s on 16 vCPUs (AMD EPYC).", "r²SCAN single point with band energies, 2 runs (12 atoms, 3×3×3 k-mesh): 19 s (bands at 30 k-points) and 20 s (bands at 25 k-points) on 4 vCPUs (Intel Xeon).", "r²SCAN+SOC single point with band energies (12 atoms, 3×3×3 k-mesh, with a search for the band edges over many further k-points): 37 s on 16 vCPUs (Intel Xeon).", "Together these used 17 vCPU-minutes."]}}